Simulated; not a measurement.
{"formula": "Mn2Ni3Ga", "space_group": "P-3m1", "property": "magnetocrystalline anisotropy and orbital moments", "method": {"name": "r²SCAN with spin–orbit coupling, in the projected form, by second variation, summed by tetrahedra", "program": "dft", "known_error": "On 20 ferromagnetic metals in our tests, given their measured structures and orders, it had the measured easy direction for 16 and the anisotropy constant within a factor of two for 10, but another order can reverse its sign. r²SCAN has no unique form for spins that can tilt. On 60 random magnets with small cells, in the DFT code but with smearing, older PAW data and coarser k-meshes, the spin–orbit part in its multicollinear form, which we trust less, differed from the projected form's by a median of 21%, and had the other sign for 6. In the projected form, second variation came within 10% of self-consistent runs for 56 of the 58 of those that had both."}, "notes": ["These values belong to the calculated collinear order, which may well not be the real one, and another order would have others.", "The anisotropy is for 0 K, and includes the dipolar energy. We haven't tested the orbital moments against measurements.", "An element's sites are numbered as they come in the structure.", "The remaining notes are on the crystal's structure and ground state.", "r²SCAN can give a metal moments that are too large, or that the real one lacks, and can choose the wrong order.", "r²SCAN's large moments on Mn made several metals' volumes over 5% too large in our tests."], "structure": {"cell": {"a": 4.092, "c": 5.036}, "sites": [["Mn", "2d", "1/3", "2/3", 0.1721], ["Ni", "1a", 0, 0, 0], ["Ni", "2d", "1/3", "2/3", 0.6726], ["Ga", "1b", 0, 0, 0.5]], "relaxed_in": "r²SCAN", "starting_structure": "a calculated one from the Alexandria database"}, "values": {"anisotropy_constant_MJ_per_m3": -0.3, "anisotropy_energy_meV_per_magnetic_atom": -0.027, "easy_plane_at_right_angles_to": "c", "direction_is_clear_of_the_k_point_error": true, "field_that_turns_it_out_of_the_plane_T": 0.49, "spin_magnetisation_T": 1.55, "orbital_moments_μB": {"spins along c": {"Mn": 0.015, "Ni1": 0.047, "Ni2": 0.036}, "spins along a": {"Mn": 0.014, "Ni1": 0.044, "Ni2": 0.04}}}, "ground_state": {"method": "r²SCAN", "program": "dft", "energy_above_hull_meV_per_atom": 21, "magnetic_order": "ferromagnetic"}, "notes_on_the_results": {"notes": ["Spin–orbit coupling is added to the collinear state by second variation. In r²SCAN the spin moments within atomic spheres are Mn 3.71, Ni1 0.85, Ni2 0.72 μB. The magnetic atoms are taken to be those of Mn, Ni1 and Ni2.", "The spins lie in the plane at right angles to c. Along c they cost 0.0274 meV per magnetic atom more, so K = −0.301 MJ/m³, to within about 0.031 from the k-points and how they are summed.", "In meV per magnetic atom, the energy along a less that along c is made of −0.0174 from spin–orbit coupling in second variation with smearing, −0.0044 from removing the smearing and −0.0057 from the dipolar fields between the atoms (without a sample's shape). Half the change in each element's spin–orbit energy is Mn +0.0028, Ni −0.0187, Ga −0.0013. That splits what two elements cause together equally between them, and would add up to the first part if second order were exact.", "Orbital moments are means over a site's atoms, projected on orthogonalised (Löwdin) atomic orbitals, in second variation, and positive where parallel to the atom's spin.", "As a magnet it has no easy axis, and so no magnetic hardness.", "The dipolar part is summed over the spin density of the run without spin–orbit coupling. It leaves out each atom's field on itself, taking an atom to be all the points that lie nearest to it. With touching spheres as the atoms, it would be −0.0056 meV per magnetic atom, in place of −0.0057.", "In its projected form, r²SCAN sees the spin density only along the direction that is being tested, so a tilt of the spins away from that direction has no exchange field.", "The finest k-mesh has 3,888 points. The directions' energies are summed on it by tetrahedra, which have no smearing but converge more slowly with the k-mesh. The density, the spin and orbital moments and the elements' shares have a Gaussian smearing of 0.1 eV. The PAW data and the cutoff, of 528 eV, are the defaults of the DFT code."]}, "run_times": {"this_property": ["r²SCAN single point (6 atoms, 486 k-points, spin-polarised): 15 s on 4 vCPUs (Intel Xeon).", "NumPy and SciPy, dipolar sum over the spin density: 3 s on 4 vCPUs (Intel Xeon).", "r²SCAN single point with force-theorem magnetic anisotropy, continued from the converged state (6 atoms, 486 k-points, 3,888-point k-mesh for the non-self-consistent bands, spin-polarised): 2.1 min on 4 vCPUs (Intel Xeon).", "Together these used 9.6 vCPU-minutes."]}}